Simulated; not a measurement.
{"formula": "MnHfSe4", "space_group": "P2/m", "property": "magnetic ground state among collinear orders", "method": {"name": "r²SCAN+rVV10", "program": "dft", "known_error": "On metals of V to Ni other than oxides and halides in our tests, it told rightly whether a magnet has a net moment or is an antiferromagnet in 82 of 96, made strong magnets' net moments 14% too large on average, and gave moments to 13 of 22 that have no magnetic order. Its competing phases and elements may have used one too. Put on one zero, their energies agreed within 0.13 meV per atom in nine of ten, but about one magnetic run in fifty ended in another state."}, "notes": ["The moments are spins alone, and a site's is that within a sphere whose radius is about 0.4 of its atom's shortest bond.", "A label such as Se1 counts that element's sites, in the structure's order.", "The values with spin–orbit coupling rest on a further run, with no atom moved and the spins started along c. All the others leave it out.", "r²SCAN+rVV10 can give a metal moments that are too large, or that the real one lacks, and can choose the wrong order."], "caution": "Some of these results are doubtful; see the notes after them.", "structure": {"cell": {"a": 6.256, "b": 3.669, "c": 6.072, "beta": 90.54}, "sites": [["Mn", "1a", 0, 0, 0], ["Hf", "1e", 0.5, 0.5, 0], ["Se", "2m", 0.3185, 0, 0.7443], ["Se", "2n", 0.1489, 0.5, 0.2397]], "relaxed_in": "r²SCAN+rVV10", "starting_structure": "a calculated one from the Alexandria database"}, "values": {"magnetic_order": "antiferromagnetic", "kind_of_order_is_decided_in_this_method": false, "net_moment_μB_per_formula_unit": 0.0, "site_moments_μB": {"Mn": [3.28, -3.28], "Se1": [0.05, -0.05], "Se2": [0.1, -0.1]}, "with_spin_orbit": {"sizes_of_spin_moments_μB": {"Mn": 3.28}}, "without_it_on_the_same_k_points": {"sizes_of_spin_moments_μB": {"Mn": 3.28}}, "list_of_orders": [{"order": "the ground state's order (spins opposed in none of the Mn–Mn pairs at 3.67 Å, none at 6.04 Å and all at 6.27 Å)", "energy_meV_per_magnetic_atom": -0.9}, {"order": "parallel spins", "energy_meV_per_magnetic_atom": 0}, {"order": "spins opposed in none of the Mn–Mn pairs at 3.67 Å, all at 6.04 Å and all at 6.27 Å", "energy_meV_per_magnetic_atom": 2.0}, {"order": "spins opposed in none of the Mn–Mn pairs at 3.67 Å, none at 6.04 Å and half at 6.27 Å", "energy_meV_per_magnetic_atom": 3.1}, {"order": "spins opposed in all of the Mn–Mn pairs at 3.67 Å, all at 6.04 Å and none at 6.27 Å", "energy_meV_per_magnetic_atom": 34}]}, "ground_state": {"method": "r²SCAN+rVV10", "program": "dft", "energy_above_hull_meV_per_atom": 55}, "notes_on_the_results": {"notes": ["By their coarse meshes of k-points, the list's energies can be several meV off.", "The magnetic order is undecided, since the lowest states are too close to rank with confidence. One of them has a net moment of 3.0 μB per formula unit, and the values are for another. Spins are parallel out to 6.07 Å, and opposed in all of the Mn–Mn pairs at 6.26 Å and in none at 7.09 Å. The spins form alternating (100) layers, 6.3 Å apart.", "This is the lowest state found from 15 collinear starts. The list's distances and energies, per Mn, are from rougher runs with fewer k-points, on the structure relaxed from parallel spins. With the two compared states relaxed and with the full k-points, this state lies 3.5 meV per Mn below parallel spins. The list leaves out further states, from +9.5 up.", "The ground state's bands, in r²SCAN+rVV10, touch or overlap only slightly, and that functional can close a real gap.", "Spin–orbit coupling takes the ground state's density of states at the Fermi level from 0.04 to 0.16 per eV per atom."]}}